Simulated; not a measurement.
{"formula": "Cr4Ru", "space_group": "I4/m", "property": "orbital make-up of the electronic states", "method": {"name": "r²SCAN, with Löwdin's projections of the states", "program": "our DFT code", "known_error": "In our tests on 61 crystals, our DFT code and VASP agreed within 0.05 eV on a centre and 1 point on a share nine times in ten, but another choice of orbitals often changes a share by 10 to 60% of itself, and typically moves a centre by 0.1 eV, or by 0.3 for an early metal's d and 0.7 for a metal's p."}, "notes": ["Our DFT code projects the states on free atoms' orbitals, made orthogonal by Löwdin's method, and our own script averages over energy, so counts and shares are approximate.", "A shell's centre is the mean energy of the middle 80% of its filled states, over all its element's atoms, and its marks are the means around their 10% and 90% points. Its count includes its share of the bonds, so a formally empty shell has one too.", "Energies are from the Fermi level, and states are counted down to −12 eV, or −17 for Cr 3d. A shell may have gaps between its marks, so its centre is a mean and needn't be a level. Weight in a distant band can pull a mark far out, and the centre too.", "Densities of states are of both spins, and are converged to about 5%, except beside narrow peaks and in dips. Those at the Fermi level are averaged over about 0.1 eV, so beside a steep edge they take in its tail.", "The rest of the states lies in shells that aren't named, such as most elements' outer s, or in no orbital, as between the atoms. Most metals' empty p shells aren't projected on, so their neighbours' counts and shares take in part of that weight.", "The remaining notes are on the crystal's structure and ground state.", "r²SCAN puts the magnetic metals Cr, Fe and Co too low in energy beside many of their compounds, so one that has been made can seem unstable, most of all where that element is among its competing phases.", "r²SCAN can give a metal moments that are too large, or that the real one lacks, and can choose the wrong order."], "values": {"filled_shells": {"Cr 3d": {"electrons_per_atom": 5.0, "centre_eV": -2.65, "lower_mark_eV": -4.4, "upper_mark_eV": -1.2}, "Ru 4d": {"electrons_per_atom": 7.3, "centre_eV": -3.21, "lower_mark_eV": -4.9, "upper_mark_eV": -1.0}}, "states_at_the_fermi_level_per_eV_per_atom": 0.54, "mean_states_per_eV_per_atom_in_ranges_from_the_fermi_level": {"−1.5 to 0 eV": 0.63, "−0.3 to 0 eV": 0.49, "0 to 0.3 eV": 0.82, "0 to 1.5 eV": 1.25}, "shares_at_the_fermi_level_percent": {"Cr 3d": 63, "Ru 4d": 30, "the rest": 7}, "states_at_the_fermi_level_per_eV_per_atom_of_its_element": {"Cr 3d": 0.42, "Ru 4d": 0.81}}, "structure": {"cell": {"a": 6.645, "c": 2.944}, "sites": [["Cr", "8h", 0.1957, 0.3941, 0], ["Ru", "2a", 0, 0, 0]], "relaxed_in": "r²SCAN", "starting_structure": "a calculated one from the Alexandria database"}, "ground_state": {"method": "r²SCAN", "program": "our DFT code", "energy_above_hull_meV_per_atom": 81, "magnetic_order": "antiferromagnetic"}, "notes_on_the_results": {"notes": ["Within 1.5 eV of the Fermi level the density of states, per eV and atom and averaged over about 0.1 eV, is highest (1.95) at the upper end of that range. Within 1.5 eV of the Fermi level it is lowest (0.39) at −0.80 eV."]}, "run_times": {"this_property": ["Our DFT code, r²SCAN single point with density of states (10 atoms, 432 k-points, 2,200-point k-mesh for the density of states, spin-polarised): 22 s on 16 vCPUs (AMD EPYC)."]}}